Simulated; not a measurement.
{"material": "amorphous Be₀.₉Ge₀.₁O₁.₁ on 4H-SiC", "family": "amorphous insulators on GaN and silicon carbide", "design": {"channel": "4H-SiC", "host": "Be", "guest": "Ge", "share": 0.1, "nitrogen": 0}, "what": "one periodic stack of amorphous Be₀.₉Ge₀.₁O₁.₁ and 4H-SiC(0001), with two interfaces", "formula": "Be58C120Ge6H24O82Si120", "method": "Quenched from the melt with the learned potential PET-MAD, and partly relaxed in r²SCAN with the channel's inner planes held. The barriers use this stack's line-up, HSE06 edges for the channel, and dielectric-dependent PBE0 edges for the vibrating glass. The channel is two mirrored halves, whose backs are capped with hydrogen and face each other across a gap.", "check_against_measurements": {"summary": "Barriers for holes were compared with 18 photoemission values from three groups, mostly of simple oxides on GaN. A change of insulator within one group's values was 0.63 eV off, against 1.03 eV for predicting no change, but among the metal oxides alone it was hardly better than predicting no change. Barriers for electrons failed the same check (1.6 eV off, no better than no change), and oxynitrides, the interface's own dipole and the other properties are unchecked.", "properties": {"barrier for holes": {"bar": "missed, with an error in a change of 0.63 eV, where 0.5 was allowed and predicting no change gives 1.03", "least_change_taken_as_resolved": "0.65 eV"}}, "failed": {"barrier for electrons": "an error in a change of 1.63 eV, against a bar of 0.50 and 1.60 for predicting no change"}}, "known_limit": "Against 12 measured cases on GaN and SiC, ten of this method's conduction edges were within about 0.8 eV, as often high as low. MgO's was about 3 eV too low, and that of an oxide of Al and Ti 1.5 eV too high. So a change in the barrier for electrons between insulators was no better than predicting none.", "caveats": ["By our own rule, a cell is partly crystallised if its cations' strongest Bragg peak is over half a perfect crystal's. Glassy ones have 0.15 to 0.4 of it, and some lie between.", "The hybrid's gaps of these glasses can miss those of real films by about 2 eV either way. Silica's is 9.9 eV against a measured 8.9 (Afanas'ev and Stesmans, 2000), and MgO's barriers on GaN are 2.3 eV for holes and 0.1 for electrons, against a measured 1.2 and 2.8 (Supardan and colleagues, 2019)."], "quench_ps": 14.7, "partly_crystallised": false, "strongest_bragg_peak_of_the_cations": 0.152, "barriers_ev": {"electrons": 1.969, "holes": 2.29}, "r2scan_gap_at_one_k_point_ev": 0.024, "largest_force_left_ev_angstrom": 0.042, "structure_from_learned_potential": {"lattice_angstrom": [[9.228, 5.328, 0.0], [-9.228, 5.328, 0.0], [0.0, 0.0, 43.783]], "sites_fractional": [["Si", 0.0048, 0.5089, 0.6269], ["Si", 0.1669, 0.8377, 0.6257], ["Si", 0.9971, 0.9991, 0.6264], ["Si", 0.1636, 0.3401, 0.6272], ["Si", 0.3394, 0.6702, 0.6269], ["Si", 0.327, 0.1634, 0.6276], ["Si", 0.4959, 0.4929, 0.6247], ["Si", 0.6676, 0.8322, 0.6276], ["Si", 0.5007, 0.004, 0.6262], ["Si", 0.6684, 0.3332, 0.6263], ["Si", 0.836, 0.6709, 0.6274], ["Si", 0.8309, 0.1668, 0.6256], ["C", 0.1724, 0.6718, 0.6117], ["C", 0.3328, 0.0014, 0.6114], ["C", 0.1629, 0.1705, 0.6127], ["C", 0.3326, 0.501, 0.6112], ["C", 0.5035, 0.8354, 0.6124], ["C", 0.4977, 0.328, 0.6114], ["C", 0.6659, 0.6646, 0.6126], ["C", 0.8313, 0.9984, 0.6117], ["C", 0.6666, 0.1677, 0.6105], ["C", 0.8358, 0.5042, 0.6125], ["C", 0.9995, 0.8349, 0.6105], ["C", 0.9984, 0.338, 0.6119], ["Si", 0.1678, 0.6677, 0.5689], ["Si", 0.3331, 0.0004, 0.5688], ["Si", 0.1659, 0.1675, 0.5693], ["Si", 0.3327, 0.4999, 0.5686], ["Si", 0.5007, 0.8336, 0.5691], ["Si", 0.4992, 0.3315, 0.5687], ["Si", 0.667, 0.6666, 0.5691], ["Si", 0.8327, 0.9992, 0.5689], ["Si", 0.6665, 0.1669, 0.5684], ["Si", 0.8341, 0.5011, 0.5692], ["Si", 0.9998, 0.8335, 0.5684], ["Si", 0.9997, 0.3344, 0.5689], ["C", 0.1667, 0.5, 0.5542], ["C", 0.3333, 0.8333, 0.5542], ["C", 0.1667, 1.0, 0.5542], ["C", 0.3333, 0.3333, 0.5542], ["C", 0.5, 0.6667, 0.5542], ["C", 0.5, 0.1667, 0.5542], ["C", 0.6667, 0.5, 0.5542], ["C", 0.8333, 0.8333, 0.5542], ["C", 0.6667, 1.0, 0.5542], ["C", 0.8333, 0.3333, 0.5542], ["C", 0.0, 0.6667, 0.5542], ["C", 0.0, 0.1667, 0.5542], ["Si", 0.1667, 0.5, 0.5109], ["Si", 0.3333, 0.8333, 0.5109], ["Si", 0.1667, 1.0, 0.5109], ["Si", 0.3333, 0.3333, 0.5109], ["Si", 0.5, 0.6667, 0.5109], ["Si", 0.5, 0.1667, 0.5109], ["Si", 0.6667, 0.5, 0.5109], ["Si", 0.8333, 0.8333, 0.5109], ["Si", 0.6667, 1.0, 0.5109], ["Si", 0.8333, 0.3333, 0.5109], ["Si", 0.0, 0.6667, 0.5109], ["Si", 0.0, 0.1667, 0.5109], ["C", 0.1667, 0.6667, 0.4965], ["C", 0.3333, 0.0, 0.4965], ["C", 0.1667, 0.1667, 0.4965], ["C", 0.3333, 0.5, 0.4965], ["C", 0.5, 0.8333, 0.4965], ["C", 0.5, 0.3333, 0.4965], ["C", 0.6667, 0.6667, 0.4965], ["C", 0.8333, 0.0, 0.4965], ["C", 0.6667, 0.1667, 0.4965], ["C", 0.8333, 0.5, 0.4965], ["C", 0.0, 0.8333, 0.4965], ["C", 0.0, 0.3333, 0.4965], ["Si", 0.1667, 0.6667, 0.4534], ["Si", 0.3333, 0.0, 0.4534], ["Si", 0.1667, 0.1667, 0.4534], ["Si", 0.3333, 0.5, 0.4534], ["Si", 0.5, 0.8333, 0.4534], ["Si", 0.5, 0.3333, 0.4534], ["Si", 0.6667, 0.6667, 0.4534], ["Si", 0.8333, 0.0, 0.4534], ["Si", 0.6667, 0.1667, 0.4534], ["Si", 0.8333, 0.5, 0.4534], ["Si", 0.0, 0.8333, 0.4534], ["Si", 0.0, 0.3333, 0.4534], ["C", 1.0, 0.5, 0.4391], ["C", 0.1667, 0.8333, 0.4391], ["C", 0.0, 0.0, 0.4391], ["C", 0.1667, 0.3333, 0.4391], ["C", 0.3333, 0.6667, 0.4391], ["C", 0.3333, 0.1667, 0.4391], ["C", 0.5, 0.5, 0.4391], ["C", 0.6667, 0.8333, 0.4391], ["C", 0.5, 1.0, 0.4391], ["C", 0.6667, 0.3333, 0.4391], ["C", 0.8333, 0.6667, 0.4391], ["C", 0.8333, 0.1667, 0.4391], ["Si", 1.0, 0.5, 0.3959], ["Si", 0.1667, 0.8333, 0.3959], ["Si", 0.0, 0.0, 0.3959], ["Si", 0.1667, 0.3333, 0.3959], ["Si", 0.3333, 0.6667, 0.3959], ["Si", 0.3333, 0.1667, 0.3959], ["Si", 0.5, 0.5, 0.3959], ["Si", 0.6667, 0.8333, 0.3959], ["Si", 0.5, 1.0, 0.3959], ["Si", 0.6667, 0.3333, 0.3959], ["Si", 0.8333, 0.6667, 0.3959], ["Si", 0.8333, 0.1667, 0.3959], ["C", 0.1667, 0.6667, 0.3815], ["C", 0.3333, 0.0, 0.3815], ["C", 0.1667, 0.1667, 0.3815], ["C", 0.3333, 0.5, 0.3815], ["C", 0.5, 0.8333, 0.3815], ["C", 0.5, 0.3333, 0.3815], ["C", 0.6667, 0.6667, 0.3815], ["C", 0.8333, 0.0, 0.3815], ["C", 0.6667, 0.1667, 0.3815], ["C", 0.8333, 0.5, 0.3815], ["C", 0.0, 0.8333, 0.3815], ["C", 0.0, 0.3333, 0.3815], ["H", 0.1667, 0.6667, 0.357], ["H", 0.3333, 0.0, 0.357], ["H", 0.1667, 0.1667, 0.357], ["H", 0.3333, 0.5, 0.357], ["H", 0.5, 0.8333, 0.357], ["H", 0.5, 0.3333, 0.357], ["H", 0.6667, 0.6667, 0.357], ["H", 0.8333, 0.0, 0.357], ["H", 0.6667, 0.1667, 0.357], ["H", 0.8333, 0.5, 0.357], ["H", 0.0, 0.8333, 0.357], ["H", 0.0, 0.3333, 0.357], ["Si", 0.9979, 0.5049, 0.999], ["Si", 0.1664, 0.8323, 0.9995], ["Si", 0.9984, 0.9993, 0.0004], ["Si", 0.1658, 0.3312, 0.0007], ["Si", 0.3321, 0.6609, 0.9986], ["Si", 0.3283, 0.1646, 0.9996], ["Si", 0.4969, 0.4966, 0.9999], ["Si", 0.6703, 0.8352, 0.9976], ["Si", 0.5073, 0.0054, 0.9971], ["Si", 0.6679, 0.338, 0.9999], ["Si", 0.8354, 0.6715, 0.0009], ["Si", 0.8327, 0.1743, 0.9991], ["C", 0.1679, 0.6659, 0.0137], ["C", 0.3361, 0.0003, 0.0125], ["C", 0.1642, 0.1652, 0.0152], ["C", 0.3322, 0.4982, 0.0151], ["C", 0.5004, 0.8331, 0.0116], ["C", 0.498, 0.3314, 0.0139], ["C", 0.6651, 0.6669, 0.0135], ["C", 0.8322, 0.0039, 0.0134], ["C", 0.6667, 0.1702, 0.0146], ["C", 0.8333, 0.5038, 0.015], ["C", 0.002, 0.836, 0.0155], ["C", 0.0006, 0.3375, 0.0134], ["Si", 0.1668, 0.6662, 0.057], ["Si", 0.3342, 0.0, 0.0566], ["Si", 0.1662, 0.1662, 0.0577], ["Si", 0.3331, 0.4999, 0.0576], ["Si", 0.5002, 0.8334, 0.0562], ["Si", 0.4997, 0.3328, 0.0572], ["Si", 0.6662, 0.6669, 0.057], ["Si", 0.8328, 0.0008, 0.0569], ["Si", 0.6664, 0.167, 0.0572], ["Si", 0.8335, 0.5007, 0.0576], ["Si", 0.0006, 0.8339, 0.0578], ["Si", 0.9999, 0.3342, 0.057], ["C", 0.1667, 0.5, 0.0718], ["C", 0.3333, 0.8333, 0.0718], ["C", 0.1667, 1.0, 0.0718], ["C", 0.3333, 0.3333, 0.0718], ["C", 0.5, 0.6667, 0.0718], ["C", 0.5, 0.1667, 0.0718], ["C", 0.6667, 0.5, 0.0718], ["C", 0.8333, 0.8333, 0.0718], ["C", 0.6667, 1.0, 0.0718], ["C", 0.8333, 0.3333, 0.0718], ["C", 0.0, 0.6667, 0.0718], ["C", 0.0, 0.1667, 0.0718], ["Si", 0.1667, 0.5, 0.115], ["Si", 0.3333, 0.8333, 0.115], ["Si", 0.1667, 1.0, 0.115], ["Si", 0.3333, 0.3333, 0.115], ["Si", 0.5, 0.6667, 0.115], ["Si", 0.5, 0.1667, 0.115], ["Si", 0.6667, 0.5, 0.115], ["Si", 0.8333, 0.8333, 0.115], ["Si", 0.6667, 1.0, 0.115], ["Si", 0.8333, 0.3333, 0.115], ["Si", 0.0, 0.6667, 0.115], ["Si", 0.0, 0.1667, 0.115], ["C", 0.1667, 0.6667, 0.1294], ["C", 0.3333, 0.0, 0.1294], ["C", 0.1667, 0.1667, 0.1294], ["C", 0.3333, 0.5, 0.1294], ["C", 0.5, 0.8333, 0.1294], ["C", 0.5, 0.3333, 0.1294], ["C", 0.6667, 0.6667, 0.1294], ["C", 0.8333, 0.0, 0.1294], ["C", 0.6667, 0.1667, 0.1294], ["C", 0.8333, 0.5, 0.1294], ["C", 0.0, 0.8333, 0.1294], ["C", 0.0, 0.3333, 0.1294], ["Si", 0.1667, 0.6667, 0.1725], ["Si", 0.3333, 0.0, 0.1725], ["Si", 0.1667, 0.1667, 0.1725], ["Si", 0.3333, 0.5, 0.1725], ["Si", 0.5, 0.8333, 0.1725], ["Si", 0.5, 0.3333, 0.1725], ["Si", 0.6667, 0.6667, 0.1725], ["Si", 0.8333, 0.0, 0.1725], ["Si", 0.6667, 0.1667, 0.1725], ["Si", 0.8333, 0.5, 0.1725], ["Si", 0.0, 0.8333, 0.1725], ["Si", 0.0, 0.3333, 0.1725], ["C", 1.0, 0.5, 0.1868], ["C", 0.1667, 0.8333, 0.1868], ["C", 0.0, 0.0, 0.1868], ["C", 0.1667, 0.3333, 0.1868], ["C", 0.3333, 0.6667, 0.1868], ["C", 0.3333, 0.1667, 0.1868], ["C", 0.5, 0.5, 0.1868], ["C", 0.6667, 0.8333, 0.1868], ["C", 0.5, 1.0, 0.1868], ["C", 0.6667, 0.3333, 0.1868], ["C", 0.8333, 0.6667, 0.1868], ["C", 0.8333, 0.1667, 0.1868], ["Si", 1.0, 0.5, 0.23], ["Si", 0.1667, 0.8333, 0.23], ["Si", 0.0, 0.0, 0.23], ["Si", 0.1667, 0.3333, 0.23], ["Si", 0.3333, 0.6667, 0.23], ["Si", 0.3333, 0.1667, 0.23], ["Si", 0.5, 0.5, 0.23], ["Si", 0.6667, 0.8333, 0.23], ["Si", 0.5, 1.0, 0.23], ["Si", 0.6667, 0.3333, 0.23], ["Si", 0.8333, 0.6667, 0.23], ["Si", 0.8333, 0.1667, 0.23], ["C", 0.1667, 0.6667, 0.2444], ["C", 0.3333, 0.0, 0.2444], ["C", 0.1667, 0.1667, 0.2444], ["C", 0.3333, 0.5, 0.2444], ["C", 0.5, 0.8333, 0.2444], ["C", 0.5, 0.3333, 0.2444], ["C", 0.6667, 0.6667, 0.2444], ["C", 0.8333, 0.0, 0.2444], ["C", 0.6667, 0.1667, 0.2444], ["C", 0.8333, 0.5, 0.2444], ["C", 0.0, 0.8333, 0.2444], ["C", 0.0, 0.3333, 0.2444], ["H", 0.1667, 0.6667, 0.2689], ["H", 0.3333, 0.0, 0.2689], ["H", 0.1667, 0.1667, 0.2689], ["H", 0.3333, 0.5, 0.2689], ["H", 0.5, 0.8333, 0.2689], ["H", 0.5, 0.3333, 0.2689], ["H", 0.6667, 0.6667, 0.2689], ["H", 0.8333, 0.0, 0.2689], ["H", 0.6667, 0.1667, 0.2689], ["H", 0.8333, 0.5, 0.2689], ["H", 0.0, 0.8333, 0.2689], ["H", 0.0, 0.3333, 0.2689], ["O", 0.7756, 0.0609, 0.7495], ["Be", 0.4938, 0.433, 0.9295], ["Be", 0.1931, 0.0506, 0.8929], ["O", 0.3006, 0.1561, 0.9626], ["Be", 0.1849, 0.8364, 0.9265], ["Be", 0.5206, 0.5511, 0.8439], ["Be", 0.8845, 0.7618, 0.8276], ["O", 0.5182, 0.6091, 0.7103], ["O", 0.1287, 0.1491, 0.9145], ["O", 0.4862, 0.5504, 0.8097], ["O", 0.9735, 0.5094, 0.9616], ["O", 0.3583, 0.4469, 0.9148], ["Be", 0.538, 0.3245, 0.7485], ["O", 0.0416, 0.3147, 0.7651], ["O", 0.0639, 0.9321, 0.8756], ["O", 0.6773, 0.336, 0.6623], ["Be", 0.0161, 0.9994, 0.7291], ["O", 0.1815, 0.0303, 0.7988], ["Be", 0.3674, 0.7278, 0.9314], ["O", 0.259, 0.815, 0.7363], ["O", 0.3997, 0.1953, 0.7634], ["Be", 0.9851, 0.6752, 0.9484], ["Be", 0.839, 0.8494, 0.6802], ["Be", 0.2791, 0.4995, 0.7324], ["O", 0.1454, 0.3572, 0.868], ["O", 0.988, 0.9793, 0.6636], ["Be", 0.4211, 0.8768, 0.7359], ["Be", 0.6268, 0.2698, 0.6928], ["Be", 0.8229, 0.2017, 0.8245], ["Be", 0.0049, 0.2498, 0.8535], ["O", 0.6734, 0.8194, 0.6655], ["O", 0.0354, 0.5481, 0.6639], ["O", 0.64, 0.402, 0.8099], ["O", 0.9686, 0.1772, 0.8195], ["O", 0.8529, 0.2305, 0.8642], ["O", 0.0129, 0.7385, 0.9165], ["Be", 0.5358, 0.971, 0.7968], ["O", 0.4705, 0.4794, 0.9632], ["O", 0.661, 0.53, 0.9197], ["Be", 0.325, 0.4623, 0.792], ["O", 0.6564, 0.2628, 0.7623], ["O", 0.1832, 0.5467, 0.715], ["Be", 0.9424, 0.1644, 0.7457], ["Be", 0.9081, 0.9022, 0.8817], ["O", 0.3718, 0.5652, 0.7622], ["O", 0.0177, 0.6957, 0.7133], ["O", 0.678, 0.161, 0.7078], ["O", 0.2443, 0.2984, 0.7931], ["O", 0.02, 0.8197, 0.7628], ["Be", 0.5106, 0.7375, 0.6887], ["Be", 0.9057, 0.014, 0.8311], ["O", 0.1575, 0.3706, 0.6641], ["O", 0.4331, 0.0449, 0.8091], ["Be", 0.8381, 0.1821, 0.6949], ["Be", 0.9378, 0.5901, 0.8454], ["Be", 0.7259, 0.3488, 0.7916], ["O", 0.5728, 0.6846, 0.865], ["Be", 0.1617, 0.9968, 0.6785], ["Be", 0.6853, 0.0894, 0.9423], ["O", 0.781, 0.3385, 0.9147], ["Ge", 0.2347, 0.3014, 0.8918], ["O", 0.3408, 0.7207, 0.8602], ["Be", 0.0772, 0.2142, 0.7877], ["Be", 0.8091, 0.3397, 0.8802], ["Be", 0.0237, 0.9519, 0.7848], ["Be", 0.6705, 0.1254, 0.7456], ["O", 0.5015, 0.0093, 0.6623], ["Be", 0.4729, 0.7311, 0.8801], ["O", 0.7008, 0.842, 0.9607], ["O", 0.3078, 0.2064, 0.8725], ["O", 0.857, 0.6921, 0.6649], ["O", 0.6353, 0.7618, 0.762], ["Be", 0.1354, 0.6511, 0.7312], ["Ge", 0.6901, 0.6379, 0.8879], ["O", 0.9258, 0.6564, 0.8138], ["O", 0.1477, 0.8411, 0.6629], ["O", 0.3464, 0.6621, 0.6645], ["Ge", 0.8608, 0.6871, 0.7365], ["O", 0.195, 0.5239, 0.8093], ["O", 0.1773, 0.3223, 0.9632], ["Be", 0.1285, 0.2951, 0.6961], ["O", 0.2766, 0.9991, 0.9146], ["O", 0.202, 0.7941, 0.8061], ["O", 0.5376, 0.3284, 0.7112], ["O", 0.8271, 0.1589, 0.6616], ["O", 0.5154, 0.9996, 0.7599], ["O", 0.2505, 0.7373, 0.9145], ["O", 0.8421, 0.7212, 0.863], ["Be", 0.1818, 0.5445, 0.6791], ["Ge", 0.031, 0.4455, 0.7858], ["Be", 0.8459, 0.8314, 0.9474], ["O", 0.0208, 0.0748, 0.7613], ["O", 0.8556, 0.6974, 0.9639], ["O", 0.535, 0.0194, 0.9601], ["Be", 0.1443, 0.8634, 0.7312], ["O", 0.5666, 0.4586, 0.863], ["O", 0.2767, 0.3599, 0.715], ["O", 0.4779, 0.466, 0.6608], ["O", 0.8516, 0.8733, 0.7184], ["O", 0.2941, 0.139, 0.6637], ["O", 0.979, 0.2039, 0.7106], ["O", 0.0813, 0.6811, 0.8631], ["Be", 0.5535, 0.1225, 0.834], ["Be", 0.7997, 0.0823, 0.8834], ["Be", 0.0103, 0.6903, 0.6772], ["O", 0.9982, 0.9996, 0.9627], ["O", 0.5047, 0.7647, 0.9135], ["Be", 0.022, 0.771, 0.8826], ["O", 0.1393, 0.9885, 0.7139], ["Ge", 0.292, 0.7099, 0.8214], ["O", 0.4899, 0.2781, 0.9177], ["Ge", 0.452, 0.4244, 0.6989], ["Be", 0.3208, 0.4709, 0.9502], ["O", 0.8639, 0.0034, 0.865], ["O", 0.6849, 0.3515, 0.963], ["Be", 0.2796, 0.1804, 0.784], ["Be", 0.7365, 0.9002, 0.7438], ["O", 0.8144, 0.4543, 0.8586], ["O", 0.3296, 0.6284, 0.9614], ["O", 0.5173, 0.863, 0.7097], ["Be", 0.6568, 0.39, 0.846], ["Be", 0.2667, 0.9614, 0.8079], ["Be", 0.5711, 0.0053, 0.6914], ["O", 0.0415, 0.5881, 0.7651], ["Be", 0.5069, 0.6977, 0.7849], ["Be", 0.042, 0.7141, 0.7878], ["Be", 0.1401, 0.151, 0.9499], ["Be", 0.5448, 0.6079, 0.7461], ["Be", 0.473, 0.2669, 0.8794], ["O", 0.5674, 0.2227, 0.8594], ["O", 0.902, 0.8953, 0.8115], ["Be", 0.8392, 0.3569, 0.9483], ["O", 0.148, 0.8071, 0.9633], ["O", 0.5666, 0.4798, 0.7586], ["O", 0.7905, 0.8182, 0.9108], ["Be", 0.3729, 0.1311, 0.9333], ["O", 0.8668, 0.3536, 0.8055], ["O", 0.8251, 0.2012, 0.962], ["O", 0.6646, 0.0839, 0.8189], ["Be", 0.2094, 0.701, 0.8818], ["Be", 0.6615, 0.3725, 0.9266], ["Be", 0.4845, 0.1232, 0.7737], ["O", 0.4625, 0.7972, 0.8031], ["Be", 0.6675, 0.865, 0.9237], ["Be", 0.5682, 0.474, 0.7931], ["O", 0.7192, 0.0293, 0.9135]]}, "structure_after_r2scan": {"lattice_angstrom": [[9.228, 5.328, 0.0], [-9.228, 5.328, 0.0], [0.0, 0.0, 43.783]], "sites_fractional": [["Si", 0.0052, 0.5077, 0.6271], ["Si", 0.1674, 0.8366, 0.6259], ["Si", 0.998, 0.9987, 0.6267], ["Si", 0.1645, 0.3392, 0.6274], ["Si", 0.3396, 0.6691, 0.6271], ["Si", 0.328, 0.1629, 0.6278], ["Si", 0.4965, 0.4921, 0.6249], ["Si", 0.6678, 0.8311, 0.6279], ["Si", 0.5009, 0.0032, 0.6266], ["Si", 0.6696, 0.3332, 0.6267], ["Si", 0.8363, 0.67, 0.6275], ["Si", 0.8318, 0.1661, 0.626], ["C", 0.1718, 0.6701, 0.6118], ["C", 0.3326, 0.9999, 0.6115], ["C", 0.1627, 0.1691, 0.6128], ["C", 0.3325, 0.4995, 0.6113], ["C", 0.5031, 0.8343, 0.6127], ["C", 0.4977, 0.3265, 0.6116], ["C", 0.6652, 0.6629, 0.6127], ["C", 0.8312, 0.9969, 0.6119], ["C", 0.666, 0.1661, 0.6108], ["C", 0.8354, 0.5025, 0.6126], ["C", 0.9992, 0.8336, 0.6107], ["C", 0.9978, 0.336, 0.6121], ["Si", 0.1683, 0.6679, 0.5689], ["Si", 0.3337, 0.0006, 0.5688], ["Si", 0.1664, 0.1677, 0.5693], ["Si", 0.3331, 0.5002, 0.5687], ["Si", 0.5011, 0.8339, 0.5692], ["Si", 0.4996, 0.3316, 0.5688], ["Si", 0.6672, 0.6666, 0.5691], ["Si", 0.8331, 0.9994, 0.5689], ["Si", 0.6669, 0.1671, 0.5685], ["Si", 0.8344, 0.5012, 0.5692], ["Si", 0.0001, 0.8337, 0.5685], ["Si", 0.0, 0.3345, 0.569], ["C", 0.1667, 0.5, 0.5542], ["C", 0.3333, 0.8333, 0.5542], ["C", 0.1667, 1.0, 0.5542], ["C", 0.3333, 0.3333, 0.5542], ["C", 0.5, 0.6667, 0.5542], ["C", 0.5, 0.1667, 0.5542], ["C", 0.6667, 0.5, 0.5542], ["C", 0.8333, 0.8333, 0.5542], ["C", 0.6667, 1.0, 0.5542], ["C", 0.8333, 0.3333, 0.5542], ["C", 0.0, 0.6667, 0.5542], ["C", 0.0, 0.1667, 0.5542], ["Si", 0.1667, 0.5, 0.5109], ["Si", 0.3333, 0.8333, 0.5109], ["Si", 0.1667, 1.0, 0.5109], ["Si", 0.3333, 0.3333, 0.5109], ["Si", 0.5, 0.6667, 0.5109], ["Si", 0.5, 0.1667, 0.5109], ["Si", 0.6667, 0.5, 0.5109], ["Si", 0.8333, 0.8333, 0.5109], ["Si", 0.6667, 1.0, 0.5109], ["Si", 0.8333, 0.3333, 0.5109], ["Si", 0.0, 0.6667, 0.5109], ["Si", 0.0, 0.1667, 0.5109], ["C", 0.1667, 0.6667, 0.4965], ["C", 0.3333, 0.0, 0.4965], ["C", 0.1667, 0.1667, 0.4965], ["C", 0.3333, 0.5, 0.4965], ["C", 0.5, 0.8333, 0.4965], ["C", 0.5, 0.3333, 0.4965], ["C", 0.6667, 0.6667, 0.4965], ["C", 0.8333, 0.0, 0.4965], ["C", 0.6667, 0.1667, 0.4965], ["C", 0.8333, 0.5, 0.4965], ["C", 0.0, 0.8333, 0.4965], ["C", 0.0, 0.3333, 0.4965], ["Si", 0.1667, 0.6667, 0.4534], ["Si", 0.3333, 0.0, 0.4534], ["Si", 0.1667, 0.1667, 0.4534], ["Si", 0.3333, 0.5, 0.4534], ["Si", 0.5, 0.8333, 0.4534], ["Si", 0.5, 0.3333, 0.4534], ["Si", 0.6667, 0.6667, 0.4534], ["Si", 0.8333, 0.0, 0.4534], ["Si", 0.6667, 0.1667, 0.4534], ["Si", 0.8333, 0.5, 0.4534], ["Si", 0.0, 0.8333, 0.4534], ["Si", 0.0, 0.3333, 0.4534], ["C", 1.0, 0.5, 0.4391], ["C", 0.1667, 0.8333, 0.4391], ["C", 0.0, 0.0, 0.4391], ["C", 0.1667, 0.3333, 0.4391], ["C", 0.3333, 0.6667, 0.4391], ["C", 0.3333, 0.1667, 0.4391], ["C", 0.5, 0.5, 0.4391], ["C", 0.6667, 0.8333, 0.4391], ["C", 0.5, 1.0, 0.4391], ["C", 0.6667, 0.3333, 0.4391], ["C", 0.8333, 0.6667, 0.4391], ["C", 0.8333, 0.1667, 0.4391], ["Si", 1.0, 0.5, 0.3959], ["Si", 0.1667, 0.8333, 0.3959], ["Si", 0.0, 0.0, 0.3959], ["Si", 0.1667, 0.3333, 0.3959], ["Si", 0.3333, 0.6667, 0.3959], ["Si", 0.3333, 0.1667, 0.3959], ["Si", 0.5, 0.5, 0.3959], ["Si", 0.6667, 0.8333, 0.3959], ["Si", 0.5, 1.0, 0.3959], ["Si", 0.6667, 0.3333, 0.3959], ["Si", 0.8333, 0.6667, 0.3959], ["Si", 0.8333, 0.1667, 0.3959], ["C", 0.1667, 0.6667, 0.3815], ["C", 0.3333, 0.0, 0.3815], ["C", 0.1667, 0.1667, 0.3815], ["C", 0.3333, 0.5, 0.3815], ["C", 0.5, 0.8333, 0.3815], ["C", 0.5, 0.3333, 0.3815], ["C", 0.6667, 0.6667, 0.3815], ["C", 0.8333, 0.0, 0.3815], ["C", 0.6667, 0.1667, 0.3815], ["C", 0.8333, 0.5, 0.3815], ["C", 0.0, 0.8333, 0.3815], ["C", 0.0, 0.3333, 0.3815], ["H", 0.1667, 0.6667, 0.357], ["H", 0.3333, 0.0, 0.357], ["H", 0.1667, 0.1667, 0.357], ["H", 0.3333, 0.5, 0.357], ["H", 0.5, 0.8333, 0.357], ["H", 0.5, 0.3333, 0.357], ["H", 0.6667, 0.6667, 0.357], ["H", 0.8333, 0.0, 0.357], ["H", 0.6667, 0.1667, 0.357], ["H", 0.8333, 0.5, 0.357], ["H", 0.0, 0.8333, 0.357], ["H", 0.0, 0.3333, 0.357], ["Si", 0.9982, 0.5035, 0.9992], ["Si", 0.167, 0.8314, 0.9997], ["Si", 0.9989, 0.9988, 0.0004], ["Si", 0.1662, 0.3305, 0.0007], ["Si", 0.3327, 0.66, 0.9987], ["Si", 0.3289, 0.1639, 0.9997], ["Si", 0.4977, 0.4959, 0.0], ["Si", 0.6706, 0.8345, 0.9978], ["Si", 0.5076, 0.0043, 0.9972], ["Si", 0.6681, 0.337, 0.0], ["Si", 0.836, 0.6706, 0.0009], ["Si", 0.833, 0.1731, 0.9993], ["C", 0.1681, 0.6647, 0.0138], ["C", 0.3361, 0.9991, 0.0126], ["C", 0.1643, 0.1643, 0.0152], ["C", 0.3324, 0.4972, 0.0151], ["C", 0.5003, 0.8317, 0.0117], ["C", 0.4981, 0.3303, 0.014], ["C", 0.6652, 0.6657, 0.0135], ["C", 0.8323, 0.0027, 0.0136], ["C", 0.6666, 0.1688, 0.0147], ["C", 0.8331, 0.5026, 0.0151], ["C", 0.0021, 0.8349, 0.0155], ["C", 0.0008, 0.3362, 0.0135], ["Si", 0.1671, 0.6661, 0.057], ["Si", 0.3345, 0.0001, 0.0565], ["Si", 0.1664, 0.1662, 0.0577], ["Si", 0.3333, 0.4999, 0.0575], ["Si", 0.5004, 0.8333, 0.0561], ["Si", 0.4999, 0.3328, 0.0571], ["Si", 0.6664, 0.6667, 0.0569], ["Si", 0.8331, 0.0009, 0.0569], ["Si", 0.6666, 0.167, 0.0572], ["Si", 0.8337, 0.5008, 0.0575], ["Si", 0.001, 0.8341, 0.0577], ["Si", 0.0003, 0.3342, 0.057], ["C", 0.1667, 0.5, 0.0718], ["C", 0.3333, 0.8333, 0.0718], ["C", 0.1667, 1.0, 0.0718], ["C", 0.3333, 0.3333, 0.0718], ["C", 0.5, 0.6667, 0.0718], ["C", 0.5, 0.1667, 0.0718], ["C", 0.6667, 0.5, 0.0718], ["C", 0.8333, 0.8333, 0.0718], ["C", 0.6667, 1.0, 0.0718], ["C", 0.8333, 0.3333, 0.0718], ["C", 0.0, 0.6667, 0.0718], ["C", 0.0, 0.1667, 0.0718], ["Si", 0.1667, 0.5, 0.115], ["Si", 0.3333, 0.8333, 0.115], ["Si", 0.1667, 1.0, 0.115], ["Si", 0.3333, 0.3333, 0.115], ["Si", 0.5, 0.6667, 0.115], ["Si", 0.5, 0.1667, 0.115], ["Si", 0.6667, 0.5, 0.115], ["Si", 0.8333, 0.8333, 0.115], ["Si", 0.6667, 1.0, 0.115], ["Si", 0.8333, 0.3333, 0.115], ["Si", 0.0, 0.6667, 0.115], ["Si", 0.0, 0.1667, 0.115], ["C", 0.1667, 0.6667, 0.1294], ["C", 0.3333, 0.0, 0.1294], ["C", 0.1667, 0.1667, 0.1294], ["C", 0.3333, 0.5, 0.1294], ["C", 0.5, 0.8333, 0.1294], ["C", 0.5, 0.3333, 0.1294], ["C", 0.6667, 0.6667, 0.1294], ["C", 0.8333, 0.0, 0.1294], ["C", 0.6667, 0.1667, 0.1294], ["C", 0.8333, 0.5, 0.1294], ["C", 0.0, 0.8333, 0.1294], ["C", 0.0, 0.3333, 0.1294], ["Si", 0.1667, 0.6667, 0.1725], ["Si", 0.3333, 0.0, 0.1725], ["Si", 0.1667, 0.1667, 0.1725], ["Si", 0.3333, 0.5, 0.1725], ["Si", 0.5, 0.8333, 0.1725], ["Si", 0.5, 0.3333, 0.1725], ["Si", 0.6667, 0.6667, 0.1725], ["Si", 0.8333, 0.0, 0.1725], ["Si", 0.6667, 0.1667, 0.1725], ["Si", 0.8333, 0.5, 0.1725], ["Si", 0.0, 0.8333, 0.1725], ["Si", 0.0, 0.3333, 0.1725], ["C", 1.0, 0.5, 0.1868], ["C", 0.1667, 0.8333, 0.1868], ["C", 0.0, 0.0, 0.1868], ["C", 0.1667, 0.3333, 0.1868], ["C", 0.3333, 0.6667, 0.1868], ["C", 0.3333, 0.1667, 0.1868], ["C", 0.5, 0.5, 0.1868], ["C", 0.6667, 0.8333, 0.1868], ["C", 0.5, 1.0, 0.1868], ["C", 0.6667, 0.3333, 0.1868], ["C", 0.8333, 0.6667, 0.1868], ["C", 0.8333, 0.1667, 0.1868], ["Si", 1.0, 0.5, 0.23], ["Si", 0.1667, 0.8333, 0.23], ["Si", 0.0, 0.0, 0.23], ["Si", 0.1667, 0.3333, 0.23], ["Si", 0.3333, 0.6667, 0.23], ["Si", 0.3333, 0.1667, 0.23], ["Si", 0.5, 0.5, 0.23], ["Si", 0.6667, 0.8333, 0.23], ["Si", 0.5, 1.0, 0.23], ["Si", 0.6667, 0.3333, 0.23], ["Si", 0.8333, 0.6667, 0.23], ["Si", 0.8333, 0.1667, 0.23], ["C", 0.1667, 0.6667, 0.2444], ["C", 0.3333, 0.0, 0.2444], ["C", 0.1667, 0.1667, 0.2444], ["C", 0.3333, 0.5, 0.2444], ["C", 0.5, 0.8333, 0.2444], ["C", 0.5, 0.3333, 0.2444], ["C", 0.6667, 0.6667, 0.2444], ["C", 0.8333, 0.0, 0.2444], ["C", 0.6667, 0.1667, 0.2444], ["C", 0.8333, 0.5, 0.2444], ["C", 0.0, 0.8333, 0.2444], ["C", 0.0, 0.3333, 0.2444], ["H", 0.1667, 0.6667, 0.2689], ["H", 0.3333, 0.0, 0.2689], ["H", 0.1667, 0.1667, 0.2689], ["H", 0.3333, 0.5, 0.2689], ["H", 0.5, 0.8333, 0.2689], ["H", 0.5, 0.3333, 0.2689], ["H", 0.6667, 0.6667, 0.2689], ["H", 0.8333, 0.0, 0.2689], ["H", 0.6667, 0.1667, 0.2689], ["H", 0.8333, 0.5, 0.2689], ["H", 0.0, 0.8333, 0.2689], ["H", 0.0, 0.3333, 0.2689], ["O", 0.7762, 0.0537, 0.7493], ["Be", 0.4946, 0.4298, 0.9296], ["Be", 0.1933, 0.0465, 0.8932], ["O", 0.3005, 0.1545, 0.9628], ["Be", 0.1875, 0.8336, 0.9267], ["Be", 0.5203, 0.5428, 0.8441], ["Be", 0.8831, 0.7535, 0.8275], ["O", 0.5177, 0.6018, 0.7105], ["O", 0.1299, 0.1473, 0.9146], ["O", 0.4862, 0.5409, 0.8099], ["O", 0.9738, 0.5076, 0.9619], ["O", 0.3589, 0.443, 0.915], ["Be", 0.5359, 0.3159, 0.7484], ["O", 0.0419, 0.3072, 0.7653], ["O", 0.0637, 0.9268, 0.8764], ["O", 0.6788, 0.3343, 0.6628], ["Be", 0.0166, 0.9897, 0.7297], ["O", 0.1805, 0.021, 0.7991], ["Be", 0.3689, 0.724, 0.9315], ["O", 0.2598, 0.8087, 0.7365], ["O", 0.3988, 0.186, 0.7635], ["Be", 0.9859, 0.6716, 0.9489], ["Be", 0.8404, 0.8434, 0.6801], ["Be", 0.2781, 0.4919, 0.7326], ["O", 0.1482, 0.3542, 0.8676], ["O", 0.9891, 0.9776, 0.664], ["Be", 0.4221, 0.8703, 0.7361], ["Be", 0.6247, 0.2632, 0.6929], ["Be", 0.8228, 0.1943, 0.8242], ["Be", 0.008, 0.2501, 0.8528], ["O", 0.6736, 0.8158, 0.6658], ["O", 0.0353, 0.5456, 0.6642], ["O", 0.6413, 0.3943, 0.8101], ["O", 0.9691, 0.1702, 0.8196], ["O", 0.8557, 0.2257, 0.8644], ["O", 0.0144, 0.7314, 0.9165], ["Be", 0.5358, 0.9626, 0.7973], ["O", 0.4707, 0.4768, 0.9633], ["O", 0.6619, 0.526, 0.92], ["Be", 0.3279, 0.4522, 0.7917], ["O", 0.6567, 0.2554, 0.7624], ["O", 0.1832, 0.5405, 0.7152], ["Be", 0.943, 0.1579, 0.7455], ["Be", 0.9064, 0.895, 0.8816], ["O", 0.3708, 0.5565, 0.7624], ["O", 0.0186, 0.6903, 0.7132], ["O", 0.6766, 0.155, 0.7079], ["O", 0.2441, 0.289, 0.7933], ["O", 0.0186, 0.8115, 0.7627], ["Be", 0.5121, 0.7323, 0.6889], ["Be", 0.9032, 0.0063, 0.831], ["O", 0.1573, 0.3679, 0.6642], ["O", 0.4333, 0.0377, 0.8095], ["Be", 0.8369, 0.1776, 0.6951], ["Be", 0.939, 0.5829, 0.8453], ["Be", 0.7278, 0.3429, 0.7914], ["O", 0.5707, 0.6758, 0.8653], ["Be", 0.1625, 0.9944, 0.6786], ["Be", 0.6859, 0.0865, 0.9422], ["O", 0.7819, 0.3345, 0.9149], ["Ge", 0.2365, 0.2981, 0.8915], ["O", 0.3389, 0.7108, 0.8604], ["Be", 0.0772, 0.2072, 0.7878], ["Be", 0.8103, 0.3333, 0.8804], ["Be", 0.023, 0.9437, 0.7851], ["Be", 0.6702, 0.1175, 0.7457], ["O", 0.4985, 0.0061, 0.6628], ["Be", 0.4725, 0.7248, 0.88], ["O", 0.701, 0.8404, 0.9609], ["O", 0.3087, 0.2013, 0.8728], ["O", 0.8575, 0.6906, 0.6651], ["O", 0.6343, 0.7545, 0.762], ["Be", 0.1356, 0.6442, 0.7314], ["Ge", 0.6896, 0.6315, 0.8879], ["O", 0.9269, 0.6494, 0.8139], ["O", 0.1483, 0.8389, 0.6631], ["O", 0.3459, 0.6592, 0.6647], ["Ge", 0.8622, 0.6804, 0.7363], ["O", 0.1916, 0.5152, 0.8099], ["O", 0.1775, 0.3207, 0.9633], ["Be", 0.1275, 0.2916, 0.696], ["O", 0.2765, 0.9961, 0.9152], ["O", 0.202, 0.7863, 0.8063], ["O", 0.5344, 0.3202, 0.7112], ["O", 0.8252, 0.1541, 0.6619], ["O", 0.5159, 0.9917, 0.7603], ["O", 0.2523, 0.7347, 0.9146], ["O", 0.8429, 0.7163, 0.8633], ["Be", 0.1828, 0.5418, 0.6791], ["Ge", 0.0313, 0.4386, 0.7858], ["Be", 0.8444, 0.8286, 0.9475], ["O", 0.0209, 0.0671, 0.7613], ["O", 0.8567, 0.696, 0.9639], ["O", 0.5354, 0.017, 0.9603], ["Be", 0.1456, 0.8564, 0.7309], ["O", 0.5685, 0.452, 0.8633], ["O", 0.2749, 0.3528, 0.715], ["O", 0.4772, 0.4626, 0.6609], ["O", 0.8523, 0.8657, 0.7187], ["O", 0.2947, 0.1385, 0.664], ["O", 0.9782, 0.2014, 0.7106], ["O", 0.081, 0.6756, 0.8636], ["Be", 0.5536, 0.1142, 0.8344], ["Be", 0.801, 0.0769, 0.8833], ["Be", 0.0115, 0.687, 0.6771], ["O", 0.9985, 0.9987, 0.9629], ["O", 0.5054, 0.7602, 0.9135], ["Be", 0.0214, 0.7653, 0.8825], ["O", 0.1408, 0.9827, 0.7141], ["Ge", 0.2911, 0.701, 0.8214], ["O", 0.4904, 0.2744, 0.918], ["Ge", 0.4497, 0.417, 0.6987], ["Be", 0.3212, 0.4673, 0.9502], ["O", 0.8599, 0.9936, 0.8648], ["O", 0.685, 0.3493, 0.9632], ["Be", 0.2783, 0.1705, 0.7841], ["Be", 0.7374, 0.8927, 0.7439], ["O", 0.8158, 0.4485, 0.859], ["O", 0.3303, 0.6262, 0.9615], ["O", 0.5178, 0.8576, 0.7098], ["Be", 0.6584, 0.3833, 0.8461], ["Be", 0.2666, 0.9529, 0.8081], ["Be", 0.5701, 0.9995, 0.6914], ["O", 0.0414, 0.5807, 0.765], ["Be", 0.5059, 0.6911, 0.7848], ["Be", 0.0426, 0.7067, 0.7877], ["Be", 0.1392, 0.1494, 0.9498], ["Be", 0.545, 0.6004, 0.7461], ["Be", 0.4741, 0.2617, 0.8793], ["O", 0.5683, 0.2155, 0.8598], ["O", 0.9009, 0.8876, 0.8115], ["Be", 0.8399, 0.3544, 0.9485], ["O", 0.1485, 0.8047, 0.9634], ["O", 0.5656, 0.4715, 0.7589], ["O", 0.7901, 0.8128, 0.9111], ["Be", 0.3728, 0.1289, 0.9336], ["O", 0.8671, 0.3461, 0.8056], ["O", 0.8252, 0.199, 0.9623], ["O", 0.6648, 0.0753, 0.8194], ["Be", 0.21, 0.6949, 0.8818], ["Be", 0.6618, 0.3683, 0.9268], ["Be", 0.4852, 0.1159, 0.774], ["O", 0.4626, 0.789, 0.8035], ["Be", 0.6679, 0.8614, 0.9235], ["Be", 0.5696, 0.4667, 0.7934], ["O", 0.7204, 0.0258, 0.9136]]}, "definitions": "The barrier for holes is the channel's valence edge less the insulator's, and that for electrons is the insulator's conduction edge less the channel's. By our own rule, the glass's valence edge passes over one filled level for every 20 anions, which in oxides usually puts it 0.2 to 0.7 eV under the highest, and with nitrogen can put it further. Its conduction edge passes over up to as many empty levels that are spread over fewer than ten atoms.", "run_times": ["r²SCAN and HSE06 on the channel's crystal (8 atoms): 8 s on 16 vCPUs (Intel Xeon).", "melt, quench and vibrations of the glass with PET-MAD, 6 runs (145 atoms): 3,187 to 4,800 s each on 4 vCPUs (AMD EPYC).", "r²SCAN relaxation of the glass in the DFT code, 6 runs (145 atoms): 124 to 585 s each on 16 vCPUs (AMD EPYC, Intel Xeon).", "levels of the glass in the DFT code, once with HSE06 and twice with dielectric-dependent PBE0, 6 runs (145 atoms): 192 to 377 s each on 16 vCPUs (AMD EPYC, Intel Xeon).", "melt and quench of the insulator on the channel with PET-MAD, 10 runs (314 atoms): 1,521 to 2,587 s each on 16 vCPUs (AMD EPYC).", "r²SCAN relaxation of the stack in the DFT code, 10 runs (410 atoms): 165 to 643 s each on 16 vCPUs (AMD EPYC, Intel Xeon)."]}